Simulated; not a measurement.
{"formula": "Ba2Sr8Mg", "space_group": "C2/m", "property": "Bader charges", "method": {"name": "r²SCAN, with Bader's analysis of the density", "program": "our DFT code", "known_error": "In our tests on over 100 crystals, our DFT code's and VASP's mean charges of an element differed by 0.01 e in the median, and by about 0.3 e at most, in perchlorates, where our DFT code's match a calculation with all the electrons."}, "notes": ["Sites are numbered by element in the order of the structure's list, and are given only where an element's atoms differ by 0.05 e or more.", "A Bader charge is not an oxidation state: in a salt it's usually smaller, and in an alloy it also counts how the atoms share the space.", "Our own script averages the atoms' charges, and gives any maximum of the density on a bond between two like atoms of a non-metal or metalloid to those atoms.", "Electrons between the atoms, as in an electride, count as an atom's unless the density has a maximum there."], "caution": "The crystal's structure or ground state is in some doubt; see the notes after the results.", "values": {"mean_charges_e": {"Ba": 0.6, "Sr": 0.06, "Mg": -1.69}, "charges_of_unlike_sites_e": {"Sr1": 0.52, "Sr2": 0.42, "Sr3": -0.2, "Sr4": -0.5}, "mean_basin_volumes_Å3": {"Ba": 47.7, "Sr": 53.6, "Mg": 73.8}}, "structure": {"cell": {"a": 19.561, "b": 6.801, "c": 10.449, "beta": 120.64}, "sites": [["Ba", "4i", 0.3712, 0, 0.8309], ["Sr", "4i", 0.0855, 0, 0.4342], ["Sr", "4i", 0.1741, 0, 0.9117], ["Sr", "4i", 0.2743, 0, 0.3695], ["Sr", "4i", 0.451, 0, 0.2815], ["Mg", "2a", 0, 0, 0]], "relaxed_in": "r²SCAN", "starting_structure": "a calculated one from the Alexandria database"}, "ground_state": {"method": "r²SCAN", "program": "our DFT code", "energy_above_hull_meV_per_atom": 44, "magnetic_order": "ferromagnetic", "kind_of_order_is_decided_in_this_method": false}, "notes_on_the_results": {"notes": ["The remaining notes are on the crystal's structure and ground state.", "The magnetic order is undecided, since a rougher run with opposed spins, which are slight within the atomic spheres, ended near or below parallel spins and wasn't followed up. DFT often gives a metal weak moments that the real one lacks, so this one's may not be real."]}, "run_times": {"this_property": ["Our DFT code, r²SCAN single point with Bader charges, 2 runs (11 atoms, 200 k-points, spin-polarised): 3.8 to 14 min each on 16 vCPUs (AMD EPYC)."]}}